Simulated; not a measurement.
{"material": "amorphous Ti₀.₈Y₀.₂O₁.₉ on GaN", "family": "amorphous insulators on GaN and silicon carbide", "design": {"channel": "GaN", "host": "Ti", "guest": "Y", "share": 0.2, "nitrogen": 0}, "what": "one periodic stack of amorphous Ti₀.₈Y₀.₂O₁.₉ and GaN(0001), with two interfaces", "formula": "Ga120Ti32Y8H18N120O85", "method": "Quenched from the melt with the learned potential PET-MAD, and partly relaxed in r²SCAN with the channel's inner planes held. The barriers use this stack's line-up, HSE06 edges for the channel, and dielectric-dependent PBE0 edges for the vibrating glass. The channel is two mirrored halves, whose backs are capped with hydrogen and face each other across a gap.", "check_against_measurements": {"summary": "Barriers for holes were compared with 18 photoemission values from three groups, mostly of simple oxides on GaN. A change of insulator within one group's values was 0.63 eV off, against 1.03 eV for predicting no change, but among the metal oxides alone it was hardly better than predicting no change. Barriers for electrons failed the same check (1.6 eV off, no better than no change), and oxynitrides, the interface's own dipole and the other properties are unchecked.", "properties": {"barrier for holes": {"bar": "missed, with an error in a change of 0.63 eV, where 0.5 was allowed and predicting no change gives 1.03", "least_change_taken_as_resolved": "0.65 eV"}}, "failed": {"barrier for electrons": "an error in a change of 1.63 eV, against a bar of 0.50 and 1.60 for predicting no change"}}, "caveats": ["The hybrid's gaps of these glasses can miss those of real films by about 2 eV either way. Silica's is 9.9 eV against a measured 8.9 (Afanas'ev and Stesmans, 2000), and MgO's barriers on GaN are 2.3 eV for holes and 0.1 for electrons, against a measured 1.2 and 2.8 (Supardan and colleagues, 2019)."], "caution": "Some of these results are doubtful; see the notes after them.", "against_photoemission": "This very pair wasn't compared. In the check's TiO₂ on GaN, the insulator's conduction edge over the channel's valence edge is 0.53 eV above one group's measured value, and the barrier for holes is 0.34 eV above one group's measured value. This design may miss by another amount.", "quench_ps": 13.8, "barriers_ev": {"electrons": 0.828, "holes": 0.941}, "r2scan_gap_at_one_k_point_ev": 2.312, "largest_force_left_ev_angstrom": 0.131, "structure_from_learned_potential": {"lattice_angstrom": [[9.567, 5.524, 0.0], [-9.567, 5.524, 0.0], [0.0, 0.0, 47.113]], "sites_fractional": [["Ga", 0.9994, 0.5047, 0.5948], ["Ga", 0.1665, 0.8352, 0.5953], ["Ga", 0.0019, 0.0047, 0.5964], ["Ga", 0.1674, 0.3354, 0.5927], ["Ga", 0.3324, 0.6655, 0.5973], ["Ga", 0.333, 0.164, 0.5936], ["Ga", 0.5003, 0.4977, 0.5954], ["Ga", 0.6678, 0.836, 0.5955], ["Ga", 0.5013, 0.0004, 0.5953], ["Ga", 0.6677, 0.3333, 0.5938], ["Ga", 0.8274, 0.6636, 0.5958], ["Ga", 0.8337, 0.1742, 0.5966], ["N", 0.1687, 0.669, 0.5827], ["N", 0.3342, 0.9976, 0.5811], ["N", 0.1673, 0.1675, 0.5812], ["N", 0.336, 0.5031, 0.5818], ["N", 0.498, 0.8307, 0.5827], ["N", 0.5, 0.3324, 0.5816], ["N", 0.6625, 0.6663, 0.5815], ["N", 0.8365, 0.0072, 0.5832], ["N", 0.6671, 0.1661, 0.5813], ["N", 0.8327, 0.5019, 0.581], ["N", 0.9966, 0.8341, 0.5831], ["N", 0.0005, 0.3379, 0.5816], ["Ga", 0.1675, 0.667, 0.5407], ["Ga", 0.3338, 0.9993, 0.54], ["Ga", 0.1664, 0.1662, 0.5399], ["Ga", 0.3345, 0.5014, 0.5404], ["Ga", 0.4994, 0.8324, 0.5409], ["Ga", 0.5002, 0.3336, 0.5401], ["Ga", 0.666, 0.6665, 0.5404], ["Ga", 0.8341, 0.0014, 0.541], ["Ga", 0.6669, 0.1663, 0.5402], ["Ga", 0.8334, 0.5006, 0.54], ["Ga", 0.9992, 0.8333, 0.541], ["Ga", 0.9993, 0.3337, 0.5402], ["N", 0.0, 0.5, 0.5268], ["N", 0.1667, 0.8333, 0.5268], ["N", 0.0, 0.0, 0.5268], ["N", 0.1667, 0.3333, 0.5268], ["N", 0.3333, 0.6667, 0.5268], ["N", 0.3333, 0.1667, 0.5268], ["N", 0.5, 0.5, 0.5268], ["N", 0.6667, 0.8333, 0.5268], ["N", 0.5, 0.0, 0.5268], ["N", 0.6667, 0.3333, 0.5268], ["N", 0.8333, 0.6667, 0.5268], ["N", 0.8333, 0.1667, 0.5268], ["Ga", 0.0, 0.5, 0.4853], ["Ga", 0.1667, 0.8333, 0.4853], ["Ga", 0.0, 0.0, 0.4853], ["Ga", 0.1667, 0.3333, 0.4853], ["Ga", 0.3333, 0.6667, 0.4853], ["Ga", 0.3333, 0.1667, 0.4853], ["Ga", 0.5, 0.5, 0.4853], ["Ga", 0.6667, 0.8333, 0.4853], ["Ga", 0.5, 0.0, 0.4853], ["Ga", 0.6667, 0.3333, 0.4853], ["Ga", 0.8333, 0.6667, 0.4853], ["Ga", 0.8333, 0.1667, 0.4853], ["N", 0.1667, 0.6667, 0.4717], ["N", 0.3333, 1.0, 0.4717], ["N", 0.1667, 0.1667, 0.4717], ["N", 0.3333, 0.5, 0.4717], ["N", 0.5, 0.8333, 0.4717], ["N", 0.5, 0.3333, 0.4717], ["N", 0.6667, 0.6667, 0.4717], ["N", 0.8333, 1.0, 0.4717], ["N", 0.6667, 0.1667, 0.4717], ["N", 0.8333, 0.5, 0.4717], ["N", 0.0, 0.8333, 0.4717], ["N", 1.0, 0.3333, 0.4717], ["Ga", 0.1667, 0.6667, 0.4302], ["Ga", 0.3333, 1.0, 0.4302], ["Ga", 0.1667, 0.1667, 0.4302], ["Ga", 0.3333, 0.5, 0.4302], ["Ga", 0.5, 0.8333, 0.4302], ["Ga", 0.5, 0.3333, 0.4302], ["Ga", 0.6667, 0.6667, 0.4302], ["Ga", 0.8333, 1.0, 0.4302], ["Ga", 0.6667, 0.1667, 0.4302], ["Ga", 0.8333, 0.5, 0.4302], ["Ga", 0.0, 0.8333, 0.4302], ["Ga", 1.0, 0.3333, 0.4302], ["N", 0.0, 0.5, 0.4166], ["N", 0.1667, 0.8333, 0.4166], ["N", 0.0, 0.0, 0.4166], ["N", 0.1667, 0.3333, 0.4166], ["N", 0.3333, 0.6667, 0.4166], ["N", 0.3333, 0.1667, 0.4166], ["N", 0.5, 0.5, 0.4166], ["N", 0.6667, 0.8333, 0.4166], ["N", 0.5, 0.0, 0.4166], ["N", 0.6667, 0.3333, 0.4166], ["N", 0.8333, 0.6667, 0.4166], ["N", 0.8333, 0.1667, 0.4166], ["Ga", 0.0, 0.5, 0.375], ["Ga", 0.1667, 0.8333, 0.375], ["Ga", 0.0, 0.0, 0.375], ["Ga", 0.1667, 0.3333, 0.375], ["Ga", 0.3333, 0.6667, 0.375], ["Ga", 0.3333, 0.1667, 0.375], ["Ga", 0.5, 0.5, 0.375], ["Ga", 0.6667, 0.8333, 0.375], ["Ga", 0.5, 0.0, 0.375], ["Ga", 0.6667, 0.3333, 0.375], ["Ga", 0.8333, 0.6667, 0.375], ["Ga", 0.8333, 0.1667, 0.375], ["N", 0.1667, 0.6667, 0.3614], ["N", 0.3333, 1.0, 0.3614], ["N", 0.1667, 0.1667, 0.3614], ["N", 0.3333, 0.5, 0.3614], ["N", 0.5, 0.8333, 0.3614], ["N", 0.5, 0.3333, 0.3614], ["N", 0.6667, 0.6667, 0.3614], ["N", 0.8333, 1.0, 0.3614], ["N", 0.6667, 0.1667, 0.3614], ["N", 0.8333, 0.5, 0.3614], ["N", 0.0, 0.8333, 0.3614], ["N", 1.0, 0.3333, 0.3614], ["H", 0.3333, 1.0, 0.3398], ["H", 0.1667, 0.1667, 0.3398], ["H", 0.3333, 0.5, 0.3398], ["H", 0.5, 0.8333, 0.3398], ["H", 0.6667, 0.6667, 0.3398], ["H", 0.6667, 0.1667, 0.3398], ["H", 0.8333, 0.5, 0.3398], ["H", 0.0, 0.8333, 0.3398], ["H", 1.0, 0.3333, 0.3398], ["Ga", 0.9979, 0.4986, 0.0063], ["Ga", 0.1633, 0.8344, 0.9986], ["Ga", 0.9961, 0.0001, 0.001], ["Ga", 0.1702, 0.3362, 0.9958], ["Ga", 0.3341, 0.666, 0.9991], ["Ga", 0.3289, 0.1658, 0.9977], ["Ga", 0.4978, 0.5031, 0.0005], ["Ga", 0.663, 0.8305, 0.0014], ["Ga", 0.4966, 0.9965, 0.0002], ["Ga", 0.6631, 0.3296, 0.9987], ["Ga", 0.829, 0.6674, 0.0002], ["Ga", 0.8303, 0.1635, 0.0009], ["N", 0.1648, 0.6679, 0.0127], ["N", 0.3308, 0.9999, 0.0128], ["N", 0.1645, 0.1686, 0.0129], ["N", 0.3294, 0.5002, 0.0139], ["N", 0.4974, 0.8324, 0.0144], ["N", 0.497, 0.332, 0.012], ["N", 0.6646, 0.666, 0.0153], ["N", 0.8307, 0.9985, 0.0145], ["N", 0.6637, 0.1648, 0.0142], ["N", 0.8299, 0.4982, 0.0131], ["N", 0.9968, 0.832, 0.0138], ["N", 0.0003, 0.332, 0.0126], ["Ga", 0.1687, 0.6689, 0.0552], ["Ga", 0.3333, 0.0007, 0.0544], ["Ga", 0.1671, 0.1677, 0.0542], ["Ga", 0.3325, 0.4998, 0.0547], ["Ga", 0.4999, 0.8334, 0.0552], ["Ga", 0.4991, 0.3328, 0.0541], ["Ga", 0.6661, 0.6666, 0.0556], ["Ga", 0.833, 0.9993, 0.0555], ["Ga", 0.666, 0.1662, 0.055], ["Ga", 0.8311, 0.4996, 0.0554], ["Ga", 0.9997, 0.8332, 0.0549], ["Ga", 0.0011, 0.3315, 0.0551], ["N", 0.0, 0.5, 0.0687], ["N", 0.1667, 0.8333, 0.0687], ["N", 0.0, 0.0, 0.0687], ["N", 0.1667, 0.3333, 0.0687], ["N", 0.3333, 0.6667, 0.0687], ["N", 0.3333, 0.1667, 0.0687], ["N", 0.5, 0.5, 0.0687], ["N", 0.6667, 0.8333, 0.0687], ["N", 0.5, 0.0, 0.0687], ["N", 0.6667, 0.3333, 0.0687], ["N", 0.8333, 0.6667, 0.0687], ["N", 0.8333, 0.1667, 0.0687], ["Ga", 0.0, 0.5, 0.1103], ["Ga", 0.1667, 0.8333, 0.1103], ["Ga", 0.0, 0.0, 0.1103], ["Ga", 0.1667, 0.3333, 0.1103], ["Ga", 0.3333, 0.6667, 0.1103], ["Ga", 0.3333, 0.1667, 0.1103], ["Ga", 0.5, 0.5, 0.1103], ["Ga", 0.6667, 0.8333, 0.1103], ["Ga", 0.5, 0.0, 0.1103], ["Ga", 0.6667, 0.3333, 0.1103], ["Ga", 0.8333, 0.6667, 0.1103], ["Ga", 0.8333, 0.1667, 0.1103], ["N", 0.1667, 0.6667, 0.1238], ["N", 0.3333, 1.0, 0.1238], ["N", 0.1667, 0.1667, 0.1238], ["N", 0.3333, 0.5, 0.1238], ["N", 0.5, 0.8333, 0.1238], ["N", 0.5, 0.3333, 0.1238], ["N", 0.6667, 0.6667, 0.1238], ["N", 0.8333, 1.0, 0.1238], ["N", 0.6667, 0.1667, 0.1238], ["N", 0.8333, 0.5, 0.1238], ["N", 0.0, 0.8333, 0.1238], ["N", 1.0, 0.3333, 0.1238], ["Ga", 0.1667, 0.6667, 0.1654], ["Ga", 0.3333, 1.0, 0.1654], ["Ga", 0.1667, 0.1667, 0.1654], ["Ga", 0.3333, 0.5, 0.1654], ["Ga", 0.5, 0.8333, 0.1654], ["Ga", 0.5, 0.3333, 0.1654], ["Ga", 0.6667, 0.6667, 0.1654], ["Ga", 0.8333, 1.0, 0.1654], ["Ga", 0.6667, 0.1667, 0.1654], ["Ga", 0.8333, 0.5, 0.1654], ["Ga", 0.0, 0.8333, 0.1654], ["Ga", 1.0, 0.3333, 0.1654], ["N", 0.0, 0.5, 0.179], ["N", 0.1667, 0.8333, 0.179], ["N", 0.0, 0.0, 0.179], ["N", 0.1667, 0.3333, 0.179], ["N", 0.3333, 0.6667, 0.179], ["N", 0.3333, 0.1667, 0.179], ["N", 0.5, 0.5, 0.179], ["N", 0.6667, 0.8333, 0.179], ["N", 0.5, 0.0, 0.179], ["N", 0.6667, 0.3333, 0.179], ["N", 0.8333, 0.6667, 0.179], ["N", 0.8333, 0.1667, 0.179], ["Ga", 0.0, 0.5, 0.2205], ["Ga", 0.1667, 0.8333, 0.2205], ["Ga", 0.0, 0.0, 0.2205], ["Ga", 0.1667, 0.3333, 0.2205], ["Ga", 0.3333, 0.6667, 0.2205], ["Ga", 0.3333, 0.1667, 0.2205], ["Ga", 0.5, 0.5, 0.2205], ["Ga", 0.6667, 0.8333, 0.2205], ["Ga", 0.5, 0.0, 0.2205], ["Ga", 0.6667, 0.3333, 0.2205], ["Ga", 0.8333, 0.6667, 0.2205], ["Ga", 0.8333, 0.1667, 0.2205], ["N", 0.1667, 0.6667, 0.2341], ["N", 0.3333, 1.0, 0.2341], ["N", 0.1667, 0.1667, 0.2341], ["N", 0.3333, 0.5, 0.2341], ["N", 0.5, 0.8333, 0.2341], ["N", 0.5, 0.3333, 0.2341], ["N", 0.6667, 0.6667, 0.2341], ["N", 0.8333, 1.0, 0.2341], ["N", 0.6667, 0.1667, 0.2341], ["N", 0.8333, 0.5, 0.2341], ["N", 0.0, 0.8333, 0.2341], ["N", 1.0, 0.3333, 0.2341], ["H", 0.3333, 1.0, 0.2557], ["H", 0.1667, 0.1667, 0.2557], ["H", 0.3333, 0.5, 0.2557], ["H", 0.5, 0.8333, 0.2557], ["H", 0.6667, 0.6667, 0.2557], ["H", 0.6667, 0.1667, 0.2557], ["H", 0.8333, 0.5, 0.2557], ["H", 0.0, 0.8333, 0.2557], ["H", 1.0, 0.3333, 0.2557], ["Ti", 0.1717, 0.0026, 0.6531], ["O", 0.8548, 0.458, 0.7423], ["O", 0.2932, 0.1469, 0.9587], ["O", 0.3022, 0.5244, 0.7632], ["Y", 0.498, 0.2908, 0.6626], ["O", 0.6156, 0.6628, 0.7622], ["O", 0.3802, 0.848, 0.6833], ["O", 0.1079, 0.9975, 0.9051], ["O", 0.5973, 0.4887, 0.9188], ["O", 0.4506, 0.3834, 0.7644], ["O", 0.7865, 0.2869, 0.8524], ["Ti", 0.6028, 0.9541, 0.7854], ["O", 0.3724, 0.5287, 0.8672], ["O", 0.5429, 0.3231, 0.8751], ["Ti", 0.6688, 0.1465, 0.9446], ["O", 0.2313, 0.2718, 0.8887], ["Ti", 0.9442, 0.749, 0.706], ["O", 0.1753, 0.3464, 0.6319], ["Ti", 0.3273, 0.4813, 0.6518], ["O", 0.509, 0.9937, 0.9607], ["O", 0.1659, 0.845, 0.6346], ["O", 0.2069, 0.1539, 0.8321], ["O", 0.4973, 0.1081, 0.6862], ["Ti", 0.6304, 0.7049, 0.7204], ["O", 0.7309, 0.0571, 0.7559], ["Ti", 0.6666, 0.6541, 0.9402], ["O", 0.5324, 0.2676, 0.8193], ["O", 0.9013, 0.8328, 0.6774], ["O", 0.9358, 0.919, 0.8071], ["O", 0.3271, 0.7106, 0.846], ["Ti", 0.7377, 0.7431, 0.6561], ["O", 0.2992, 0.8589, 0.7357], ["Ti", 0.8226, 0.0651, 0.7182], ["O", 0.1548, 0.8741, 0.6869], ["Y", 0.7421, 0.0795, 0.8793], ["Ti", 0.129, 0.3648, 0.7832], ["O", 0.1943, 0.3633, 0.9583], ["O", 0.0069, 0.1416, 0.7087], ["O", 0.6032, 0.2645, 0.7428], ["Ti", 0.8445, 0.3753, 0.6531], ["O", 0.7255, 0.0296, 0.6849], ["O", 0.2652, 0.1298, 0.6833], ["O", 0.5991, 0.5855, 0.8126], ["Ti", 0.4512, 0.7313, 0.8781], ["O", 0.0231, 0.8417, 0.7393], ["O", 0.1141, 0.6829, 0.7739], ["Ti", 0.3251, 0.9918, 0.7051], ["O", 0.6641, 0.826, 0.9621], ["O", 0.4406, 0.8135, 0.7757], ["O", 0.3109, 0.633, 0.6379], ["Ti", 0.7505, 0.2505, 0.7555], ["O", 0.1005, 0.4733, 0.808], ["Ti", 0.1425, 0.9955, 0.9437], ["O", 0.8428, 0.504, 0.8897], ["O", 0.4989, 0.3769, 0.7063], ["Ti", 0.0668, 0.1138, 0.8858], ["O", 0.9813, 0.5251, 0.6341], ["Y", 0.261, 0.2584, 0.7223], ["Y", 0.0192, 0.2133, 0.6642], ["Ti", 0.8532, 0.0275, 0.8201], ["O", 0.9187, 0.0618, 0.8564], ["O", 0.1449, 0.8525, 0.9604], ["O", 0.7937, 0.649, 0.9624], ["O", 0.6984, 0.8687, 0.8], ["Ti", 0.8204, 0.969, 0.9371], ["O", 0.3061, 0.0881, 0.7352], ["Ti", 0.1645, 0.8557, 0.7601], ["O", 0.1765, 0.5841, 0.7177], ["O", 0.6123, 0.8619, 0.8663], ["O", 0.8591, 0.2273, 0.6355], ["O", 0.7745, 0.636, 0.6332], ["Ti", 0.2364, 0.5312, 0.8412], ["O", 0.4646, 0.457, 0.6352], ["Ti", 0.9486, 0.5553, 0.7926], ["O", 0.6945, 0.8476, 0.6339], ["Y", 0.4255, 0.1827, 0.7763], ["O", 0.9773, 0.6105, 0.6961], ["O", 0.3123, 0.4369, 0.8134], ["O", 0.7244, 0.3824, 0.6841], ["O", 0.7949, 0.8204, 0.9189], ["O", 0.8093, 0.3511, 0.7925], ["O", 0.8524, 0.6431, 0.7854], ["Ti", 0.9878, 0.4468, 0.7191], ["O", 0.3938, 0.8224, 0.9041], ["Ti", 0.9268, 0.4677, 0.8608], ["O", 0.9467, 0.5779, 0.8306], ["O", 0.9909, 0.1782, 0.8025], ["Ti", 0.675, 0.4236, 0.7175], ["O", 0.5805, 0.1166, 0.7849], ["O", 0.3443, 0.7012, 0.9613], ["O", 0.7673, 0.8751, 0.7247], ["Ti", 0.7398, 0.7196, 0.793], ["O", 0.4663, 0.7151, 0.7236], ["O", 0.3283, 0.1345, 0.6323], ["Y", 0.1663, 0.6871, 0.6678], ["O", 0.6657, 0.9823, 0.9217], ["O", 0.6945, 0.0645, 0.8235], ["Ti", 0.664, 0.3816, 0.902], ["Ti", 0.4519, 0.5187, 0.7835], ["O", 0.2161, 0.9886, 0.7884], ["O", 0.7545, 0.6213, 0.7185], ["Ti", 0.1146, 0.0812, 0.8004], ["Ti", 0.324, 0.689, 0.7439], ["O", 0.495, 0.6721, 0.9165], ["O", 0.9343, 0.1152, 0.9091], ["O", 0.8277, 0.243, 0.721], ["O", 0.6749, 0.326, 0.6328], ["O", 0.5008, 0.5354, 0.9628], ["Y", 0.3924, 0.3451, 0.8497], ["O", 0.0402, 0.0378, 0.6364], ["O", 0.8182, 0.1431, 0.9621], ["O", 0.2541, 0.388, 0.6839], ["O", 0.6694, 0.2979, 0.9607], ["O", 0.528, 0.9999, 0.6335], ["Ti", 0.6754, 0.2338, 0.8188], ["Ti", 0.4756, 0.8153, 0.9365], ["O", 0.9833, 0.3863, 0.6803], ["O", 0.9872, 0.9975, 0.9611], ["O", 0.0872, 0.4666, 0.867], ["O", 0.1853, 0.2131, 0.7703], ["Y", 0.3485, 0.4365, 0.927], ["Ti", 0.5459, 0.9824, 0.6699], ["O", 0.0318, 0.3676, 0.7534], ["O", 0.5917, 0.6606, 0.6814], ["O", 0.6796, 0.2153, 0.9081]]}, "structure_after_r2scan": {"lattice_angstrom": [[9.567, 5.524, 0.0], [-9.567, 5.524, 0.0], [0.0, 0.0, 47.113]], "sites_fractional": [["Ga", 0.9994, 0.5046, 0.5953], ["Ga", 0.1668, 0.8343, 0.5961], ["Ga", 0.0023, 0.0038, 0.5966], ["Ga", 0.1654, 0.3327, 0.5918], ["Ga", 0.3324, 0.6638, 0.5973], ["Ga", 0.3308, 0.1611, 0.5946], ["Ga", 0.5, 0.4958, 0.5956], ["Ga", 0.67, 0.8365, 0.5966], ["Ga", 0.5021, 0.9999, 0.5954], ["Ga", 0.6683, 0.3327, 0.5945], ["Ga", 0.8291, 0.6643, 0.5959], ["Ga", 0.8331, 0.1737, 0.5967], ["N", 0.1689, 0.6684, 0.5829], ["N", 0.3344, 0.9964, 0.5815], ["N", 0.1671, 0.1657, 0.5809], ["N", 0.3356, 0.5012, 0.5818], ["N", 0.4993, 0.8299, 0.5832], ["N", 0.4991, 0.33, 0.5821], ["N", 0.6629, 0.6658, 0.5821], ["N", 0.837, 0.0072, 0.5831], ["N", 0.6673, 0.166, 0.5813], ["N", 0.8329, 0.5017, 0.5813], ["N", 0.9982, 0.8341, 0.583], ["N", 0.9994, 0.3378, 0.5815], ["Ga", 0.1674, 0.6671, 0.5409], ["Ga", 0.3337, 0.9992, 0.5404], ["Ga", 0.1666, 0.1657, 0.5399], ["Ga", 0.3347, 0.5014, 0.5404], ["Ga", 0.4999, 0.8325, 0.5412], ["Ga", 0.4999, 0.333, 0.5405], ["Ga", 0.6661, 0.6667, 0.5408], ["Ga", 0.8342, 0.0015, 0.5412], ["Ga", 0.667, 0.1664, 0.5403], ["Ga", 0.8333, 0.5005, 0.5403], ["Ga", 0.9996, 0.8335, 0.5411], ["Ga", 0.9988, 0.3338, 0.5402], ["N", 0.0, 0.5, 0.5268], ["N", 0.1667, 0.8333, 0.5268], ["N", 0.0, 0.0, 0.5268], ["N", 0.1667, 0.3333, 0.5268], ["N", 0.3333, 0.6667, 0.5268], ["N", 0.3333, 0.1667, 0.5268], ["N", 0.5, 0.5, 0.5268], ["N", 0.6667, 0.8333, 0.5268], ["N", 0.5, 0.0, 0.5268], ["N", 0.6667, 0.3333, 0.5268], ["N", 0.8333, 0.6667, 0.5268], ["N", 0.8333, 0.1667, 0.5268], ["Ga", 0.0, 0.5, 0.4853], ["Ga", 0.1667, 0.8333, 0.4853], ["Ga", 0.0, 0.0, 0.4853], ["Ga", 0.1667, 0.3333, 0.4853], ["Ga", 0.3333, 0.6667, 0.4853], ["Ga", 0.3333, 0.1667, 0.4853], ["Ga", 0.5, 0.5, 0.4853], ["Ga", 0.6667, 0.8333, 0.4853], ["Ga", 0.5, 0.0, 0.4853], ["Ga", 0.6667, 0.3333, 0.4853], ["Ga", 0.8333, 0.6667, 0.4853], ["Ga", 0.8333, 0.1667, 0.4853], ["N", 0.1667, 0.6667, 0.4717], ["N", 0.3333, 1.0, 0.4717], ["N", 0.1667, 0.1667, 0.4717], ["N", 0.3333, 0.5, 0.4717], ["N", 0.5, 0.8333, 0.4717], ["N", 0.5, 0.3333, 0.4717], ["N", 0.6667, 0.6667, 0.4717], ["N", 0.8333, 1.0, 0.4717], ["N", 0.6667, 0.1667, 0.4717], ["N", 0.8333, 0.5, 0.4717], ["N", 0.0, 0.8333, 0.4717], ["N", 1.0, 0.3333, 0.4717], ["Ga", 0.1667, 0.6667, 0.4302], ["Ga", 0.3333, 1.0, 0.4302], ["Ga", 0.1667, 0.1667, 0.4302], ["Ga", 0.3333, 0.5, 0.4302], ["Ga", 0.5, 0.8333, 0.4302], ["Ga", 0.5, 0.3333, 0.4302], ["Ga", 0.6667, 0.6667, 0.4302], ["Ga", 0.8333, 1.0, 0.4302], ["Ga", 0.6667, 0.1667, 0.4302], ["Ga", 0.8333, 0.5, 0.4302], ["Ga", 0.0, 0.8333, 0.4302], ["Ga", 1.0, 0.3333, 0.4302], ["N", 0.0, 0.5, 0.4166], ["N", 0.1667, 0.8333, 0.4166], ["N", 0.0, 0.0, 0.4166], ["N", 0.1667, 0.3333, 0.4166], ["N", 0.3333, 0.6667, 0.4166], ["N", 0.3333, 0.1667, 0.4166], ["N", 0.5, 0.5, 0.4166], ["N", 0.6667, 0.8333, 0.4166], ["N", 0.5, 0.0, 0.4166], ["N", 0.6667, 0.3333, 0.4166], ["N", 0.8333, 0.6667, 0.4166], ["N", 0.8333, 0.1667, 0.4166], ["Ga", 0.0, 0.5, 0.375], ["Ga", 0.1667, 0.8333, 0.375], ["Ga", 0.0, 0.0, 0.375], ["Ga", 0.1667, 0.3333, 0.375], ["Ga", 0.3333, 0.6667, 0.375], ["Ga", 0.3333, 0.1667, 0.375], ["Ga", 0.5, 0.5, 0.375], ["Ga", 0.6667, 0.8333, 0.375], ["Ga", 0.5, 0.0, 0.375], ["Ga", 0.6667, 0.3333, 0.375], ["Ga", 0.8333, 0.6667, 0.375], ["Ga", 0.8333, 0.1667, 0.375], ["N", 0.1667, 0.6667, 0.3614], ["N", 0.3333, 1.0, 0.3614], ["N", 0.1667, 0.1667, 0.3614], ["N", 0.3333, 0.5, 0.3614], ["N", 0.5, 0.8333, 0.3614], ["N", 0.5, 0.3333, 0.3614], ["N", 0.6667, 0.6667, 0.3614], ["N", 0.8333, 1.0, 0.3614], ["N", 0.6667, 0.1667, 0.3614], ["N", 0.8333, 0.5, 0.3614], ["N", 0.0, 0.8333, 0.3614], ["N", 1.0, 0.3333, 0.3614], ["H", 0.3333, 1.0, 0.3398], ["H", 0.1667, 0.1667, 0.3398], ["H", 0.3333, 0.5, 0.3398], ["H", 0.5, 0.8333, 0.3398], ["H", 0.6667, 0.6667, 0.3398], ["H", 0.6667, 0.1667, 0.3398], ["H", 0.8333, 0.5, 0.3398], ["H", 0.0, 0.8333, 0.3398], ["H", 1.0, 0.3333, 0.3398], ["Ga", 0.9999, 0.4991, 0.006], ["Ga", 0.1654, 0.8353, 0.9987], ["Ga", 0.9988, 0.0005, 0.0009], ["Ga", 0.172, 0.3366, 0.9966], ["Ga", 0.3366, 0.6664, 0.9988], ["Ga", 0.3307, 0.1661, 0.9979], ["Ga", 0.5005, 0.5035, 0.0004], ["Ga", 0.6655, 0.8308, 0.0008], ["Ga", 0.4992, 0.9967, 0.9999], ["Ga", 0.6651, 0.3291, 0.9987], ["Ga", 0.8315, 0.6676, 0.0004], ["Ga", 0.8329, 0.1636, 0.0008], ["N", 0.1675, 0.6685, 0.0124], ["N", 0.3337, 0.0004, 0.0126], ["N", 0.1664, 0.1685, 0.013], ["N", 0.3326, 0.5012, 0.0139], ["N", 0.5, 0.8326, 0.0141], ["N", 0.4993, 0.3321, 0.012], ["N", 0.667, 0.6668, 0.0151], ["N", 0.8328, 0.9983, 0.0143], ["N", 0.6661, 0.1644, 0.014], ["N", 0.8315, 0.498, 0.0131], ["N", 0.9994, 0.8328, 0.0138], ["N", 0.0018, 0.3324, 0.0128], ["Ga", 0.169, 0.6691, 0.0551], ["Ga", 0.3338, 0.0008, 0.0543], ["Ga", 0.1672, 0.1676, 0.0543], ["Ga", 0.333, 0.5001, 0.0546], ["Ga", 0.5003, 0.8335, 0.055], ["Ga", 0.4993, 0.3328, 0.0541], ["Ga", 0.6663, 0.6668, 0.0555], ["Ga", 0.8331, 0.9991, 0.0553], ["Ga", 0.6661, 0.166, 0.0549], ["Ga", 0.8312, 0.4996, 0.0554], ["Ga", 0.9999, 0.8334, 0.0549], ["Ga", 0.001, 0.3315, 0.0551], ["N", 0.0, 0.5, 0.0687], ["N", 0.1667, 0.8333, 0.0687], ["N", 0.0, 0.0, 0.0687], ["N", 0.1667, 0.3333, 0.0687], ["N", 0.3333, 0.6667, 0.0687], ["N", 0.3333, 0.1667, 0.0687], ["N", 0.5, 0.5, 0.0687], ["N", 0.6667, 0.8333, 0.0687], ["N", 0.5, 0.0, 0.0687], ["N", 0.6667, 0.3333, 0.0687], ["N", 0.8333, 0.6667, 0.0687], ["N", 0.8333, 0.1667, 0.0687], ["Ga", 0.0, 0.5, 0.1103], ["Ga", 0.1667, 0.8333, 0.1103], ["Ga", 0.0, 0.0, 0.1103], ["Ga", 0.1667, 0.3333, 0.1103], ["Ga", 0.3333, 0.6667, 0.1103], ["Ga", 0.3333, 0.1667, 0.1103], ["Ga", 0.5, 0.5, 0.1103], ["Ga", 0.6667, 0.8333, 0.1103], ["Ga", 0.5, 0.0, 0.1103], ["Ga", 0.6667, 0.3333, 0.1103], ["Ga", 0.8333, 0.6667, 0.1103], ["Ga", 0.8333, 0.1667, 0.1103], ["N", 0.1667, 0.6667, 0.1238], ["N", 0.3333, 1.0, 0.1238], ["N", 0.1667, 0.1667, 0.1238], ["N", 0.3333, 0.5, 0.1238], ["N", 0.5, 0.8333, 0.1238], ["N", 0.5, 0.3333, 0.1238], ["N", 0.6667, 0.6667, 0.1238], ["N", 0.8333, 1.0, 0.1238], ["N", 0.6667, 0.1667, 0.1238], ["N", 0.8333, 0.5, 0.1238], ["N", 0.0, 0.8333, 0.1238], ["N", 1.0, 0.3333, 0.1238], ["Ga", 0.1667, 0.6667, 0.1654], ["Ga", 0.3333, 1.0, 0.1654], ["Ga", 0.1667, 0.1667, 0.1654], ["Ga", 0.3333, 0.5, 0.1654], ["Ga", 0.5, 0.8333, 0.1654], ["Ga", 0.5, 0.3333, 0.1654], ["Ga", 0.6667, 0.6667, 0.1654], ["Ga", 0.8333, 1.0, 0.1654], ["Ga", 0.6667, 0.1667, 0.1654], ["Ga", 0.8333, 0.5, 0.1654], ["Ga", 0.0, 0.8333, 0.1654], ["Ga", 1.0, 0.3333, 0.1654], ["N", 0.0, 0.5, 0.179], ["N", 0.1667, 0.8333, 0.179], ["N", 0.0, 0.0, 0.179], ["N", 0.1667, 0.3333, 0.179], ["N", 0.3333, 0.6667, 0.179], ["N", 0.3333, 0.1667, 0.179], ["N", 0.5, 0.5, 0.179], ["N", 0.6667, 0.8333, 0.179], ["N", 0.5, 0.0, 0.179], ["N", 0.6667, 0.3333, 0.179], ["N", 0.8333, 0.6667, 0.179], ["N", 0.8333, 0.1667, 0.179], ["Ga", 0.0, 0.5, 0.2205], ["Ga", 0.1667, 0.8333, 0.2205], ["Ga", 0.0, 0.0, 0.2205], ["Ga", 0.1667, 0.3333, 0.2205], ["Ga", 0.3333, 0.6667, 0.2205], ["Ga", 0.3333, 0.1667, 0.2205], ["Ga", 0.5, 0.5, 0.2205], ["Ga", 0.6667, 0.8333, 0.2205], ["Ga", 0.5, 0.0, 0.2205], ["Ga", 0.6667, 0.3333, 0.2205], ["Ga", 0.8333, 0.6667, 0.2205], ["Ga", 0.8333, 0.1667, 0.2205], ["N", 0.1667, 0.6667, 0.2341], ["N", 0.3333, 1.0, 0.2341], ["N", 0.1667, 0.1667, 0.2341], ["N", 0.3333, 0.5, 0.2341], ["N", 0.5, 0.8333, 0.2341], ["N", 0.5, 0.3333, 0.2341], ["N", 0.6667, 0.6667, 0.2341], ["N", 0.8333, 1.0, 0.2341], ["N", 0.6667, 0.1667, 0.2341], ["N", 0.8333, 0.5, 0.2341], ["N", 0.0, 0.8333, 0.2341], ["N", 1.0, 0.3333, 0.2341], ["H", 0.3333, 1.0, 0.2557], ["H", 0.1667, 0.1667, 0.2557], ["H", 0.3333, 0.5, 0.2557], ["H", 0.5, 0.8333, 0.2557], ["H", 0.6667, 0.6667, 0.2557], ["H", 0.6667, 0.1667, 0.2557], ["H", 0.8333, 0.5, 0.2557], ["H", 0.0, 0.8333, 0.2557], ["H", 1.0, 0.3333, 0.2557], ["Ti", 0.1579, 0.9845, 0.6554], ["O", 0.9415, 0.463, 0.7521], ["O", 0.2966, 0.1483, 0.9588], ["O", 0.3477, 0.5519, 0.7651], ["Y", 0.4934, 0.281, 0.6615], ["O", 0.6532, 0.6839, 0.7635], ["O", 0.3992, 0.8455, 0.6817], ["O", 0.1205, 0.9988, 0.9046], ["O", 0.6157, 0.4928, 0.9184], ["O", 0.499, 0.4117, 0.7644], ["O", 0.795, 0.2896, 0.853], ["Ti", 0.6245, 0.9666, 0.7864], ["O", 0.385, 0.5286, 0.8663], ["O", 0.5627, 0.3269, 0.8748], ["Ti", 0.6759, 0.1465, 0.9445], ["O", 0.2459, 0.2756, 0.891], ["Ti", 0.969, 0.7501, 0.7082], ["O", 0.1665, 0.3334, 0.6308], ["Ti", 0.3178, 0.4674, 0.6501], ["O", 0.516, 0.9915, 0.9604], ["O", 0.1653, 0.8394, 0.6355], ["O", 0.2079, 0.1461, 0.8385], ["O", 0.5095, 0.1098, 0.6866], ["Ti", 0.6652, 0.7244, 0.7225], ["O", 0.7531, 0.0692, 0.7568], ["Ti", 0.676, 0.6544, 0.9397], ["O", 0.5374, 0.2692, 0.8195], ["O", 0.9439, 0.8457, 0.6774], ["O", 0.9619, 0.9258, 0.8081], ["O", 0.3339, 0.7077, 0.8459], ["Ti", 0.7725, 0.7681, 0.6568], ["O", 0.3284, 0.8722, 0.7363], ["Ti", 0.838, 0.0715, 0.7192], ["O", 0.172, 0.8657, 0.6887], ["Y", 0.7547, 0.0813, 0.8789], ["Ti", 0.1781, 0.3713, 0.7823], ["O", 0.1957, 0.3628, 0.9591], ["O", 0.0172, 0.1374, 0.7069], ["O", 0.644, 0.2953, 0.7428], ["Ti", 0.8501, 0.3779, 0.6544], ["O", 0.7424, 0.0375, 0.6859], ["O", 0.2656, 0.1176, 0.6841], ["O", 0.6383, 0.6089, 0.8139], ["Ti", 0.4603, 0.7313, 0.8781], ["O", 0.0511, 0.8441, 0.7411], ["O", 0.1532, 0.7004, 0.7769], ["Ti", 0.3391, 0.9979, 0.7059], ["O", 0.6692, 0.8261, 0.9615], ["O", 0.461, 0.8271, 0.7776], ["O", 0.3086, 0.6249, 0.6373], ["Ti", 0.7763, 0.263, 0.7577], ["O", 0.1246, 0.4684, 0.8042], ["Ti", 0.1481, 0.9964, 0.9437], ["O", 0.864, 0.5083, 0.8901], ["O", 0.4933, 0.3749, 0.7043], ["Ti", 0.0849, 0.1165, 0.8848], ["O", 0.9844, 0.525, 0.6346], ["Y", 0.2478, 0.2499, 0.7218], ["Y", 0.0099, 0.2022, 0.6631], ["Ti", 0.8777, 0.0423, 0.819], ["O", 0.9315, 0.0686, 0.8554], ["O", 0.1507, 0.8539, 0.9603], ["O", 0.8036, 0.6533, 0.9624], ["O", 0.7279, 0.885, 0.7992], ["Ti", 0.8303, 0.9706, 0.9362], ["O", 0.3259, 0.0984, 0.7355], ["Ti", 0.1968, 0.8666, 0.7623], ["O", 0.2146, 0.5995, 0.7177], ["O", 0.619, 0.8642, 0.8659], ["O", 0.8561, 0.2265, 0.6357], ["O", 0.7919, 0.6509, 0.6339], ["Ti", 0.2519, 0.5296, 0.8403], ["O", 0.4636, 0.4522, 0.6351], ["Ti", 0.979, 0.562, 0.7914], ["O", 0.7065, 0.8572, 0.6347], ["Y", 0.4467, 0.2019, 0.7752], ["O", 0.9952, 0.6084, 0.6997], ["O", 0.3403, 0.439, 0.8128], ["O", 0.7296, 0.3876, 0.6844], ["O", 0.8039, 0.82, 0.9186], ["O", 0.8206, 0.3561, 0.795], ["O", 0.8837, 0.6524, 0.7851], ["Ti", 0.036, 0.4434, 0.7215], ["O", 0.4011, 0.8192, 0.904], ["Ti", 0.9432, 0.4673, 0.8607], ["O", 0.9748, 0.5768, 0.8303], ["O", 0.0231, 0.1852, 0.8008], ["Ti", 0.6663, 0.4288, 0.7157], ["O", 0.5994, 0.1286, 0.7841], ["O", 0.3536, 0.6962, 0.9607], ["O", 0.809, 0.8903, 0.7263], ["Ti", 0.7797, 0.7386, 0.7939], ["O", 0.5098, 0.7478, 0.725], ["O", 0.3167, 0.1273, 0.6331], ["Y", 0.1775, 0.6816, 0.6693], ["O", 0.6747, 0.9831, 0.9211], ["O", 0.7149, 0.074, 0.8231], ["Ti", 0.684, 0.3868, 0.902], ["Ti", 0.4934, 0.5389, 0.7849], ["O", 0.2466, 0.9986, 0.7909], ["O", 0.7757, 0.6228, 0.721], ["Ti", 0.1419, 0.0831, 0.804], ["Ti", 0.3599, 0.7072, 0.7447], ["O", 0.5058, 0.6721, 0.9159], ["O", 0.9447, 0.1113, 0.9079], ["O", 0.8599, 0.2559, 0.7234], ["O", 0.6788, 0.3306, 0.6333], ["O", 0.5084, 0.5316, 0.9625], ["Y", 0.4042, 0.3419, 0.852], ["O", 0.0314, 0.0278, 0.6364], ["O", 0.8248, 0.1433, 0.9619], ["O", 0.2538, 0.3807, 0.6828], ["O", 0.6735, 0.2957, 0.9608], ["O", 0.5349, 0.0067, 0.6335], ["Ti", 0.6838, 0.2381, 0.8197], ["Ti", 0.4862, 0.8146, 0.9365], ["O", 0.9971, 0.3902, 0.6802], ["O", 0.9927, 0.9979, 0.961], ["O", 0.0992, 0.4534, 0.865], ["O", 0.2343, 0.2208, 0.7743], ["Y", 0.3509, 0.4378, 0.9287], ["Ti", 0.5583, 0.9852, 0.6697], ["O", 0.1183, 0.3541, 0.7446], ["O", 0.6391, 0.683, 0.6834], ["O", 0.6951, 0.2185, 0.9082]]}, "definitions": "The barrier for holes is the channel's valence edge less the insulator's, and that for electrons is the insulator's conduction edge less the channel's. By our own rule, the glass's valence edge passes over one filled level for every 20 anions, which in oxides usually puts it 0.2 to 0.7 eV under the highest, and with nitrogen can put it further. Its conduction edge passes over up to as many empty levels that are spread over fewer than ten atoms.", "notes_on_the_results": {"known_limit": "Against 12 measured cases on GaN and SiC, ten of this method's conduction edges were within about 0.8 eV, as often high as low. MgO's was about 3 eV too low, and that of an oxide of Al and Ti 1.5 eV too high. So a change in the barrier for electrons between insulators was no better than predicting none. "}, "run_times": ["r²SCAN and HSE06 on the channel's crystal (4 atoms): 11 s on 16 vCPUs (Intel Xeon).", "melt, quench and vibrations of the glass with PET-MAD, 6 runs (116 atoms): 1,840 to 1,941 s each on 4 vCPUs (AMD EPYC).", "r²SCAN relaxation of the glass in the DFT code, 6 runs (116 atoms): 172 to 366 s each on 16 vCPUs (AMD EPYC).", "levels of the glass in the DFT code, once with HSE06 and twice with dielectric-dependent PBE0, 6 runs (116 atoms): 298 to 775 s each on 16 vCPUs (AMD EPYC, Intel Xeon).", "melt and quench of the insulator on the channel with PET-MAD, 10 runs (293 atoms): 1,028 to 1,683 s each on 16 vCPUs (AMD EPYC).", "r²SCAN relaxation of the stack in the DFT code, 10 runs (383 atoms): 350 to 833 s each on 16 vCPUs (AMD EPYC)."]}